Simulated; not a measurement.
{"formula": "MnAgAu4Al2", "space_group": "R-3m", "property": "plasma frequency and Fermi velocity", "method": {"name": "r²SCAN", "program": "The DFT code and BoltzTraP2 26.3.1", "known_error": "In our tests on 28 metals, its plasma frequencies missed the measured ones by 13% in the median and were mostly too high, most of all in the magnets Fe and FeSn, at 1.7 and 2.6 times the measured."}, "notes": ["BoltzTraP2 interpolated the bands from 198 irreducible k-points. The sums over the Fermi surface are at 300 K, without spin–orbit coupling. The plasma frequency is Drude's, unscreened. All electrons are taken to have one mean free path λ, which isn't calculated. Correlations that make electrons heavier are left out.", "These are the figures of the magnetic order that is given, and can change much with that order.", "The remaining notes are on the crystal's structure and ground state.", "r²SCAN can give a metal moments that are too large, or that the real one lacks, and can choose the wrong order."], "values": {"plasma_frequency_eV": 5.82, "rms_fermi_velocity_1e5_m_per_s": 8.35, "resistivity_times_mean_free_path_1e-16_ohm_m2": 13.5, "lowest_plasma_frequency_eV": 5.02, "highest_plasma_frequency_eV": 6.18, "resistivity_times_mean_free_path_along_best_axis_1e-16_ohm_m2": 12.1, "resistivity_times_mean_free_path_along_worst_axis_1e-16_ohm_m2": 17.5}, "structure": {"cell": {"a": 4.524, "c": 22.236}, "sites": [["Mn", "3a", 0, 0, 0], ["Ag", "3b", 0, 0, 0.5], ["Au", "6c", 0, 0, 0.1203], ["Au", "6c", 0, 0, 0.3701], ["Al", "6c", 0, 0, 0.2483]], "relaxed_in": "r²SCAN", "starting_structure": "a calculated one from the Alexandria database"}, "ground_state": {"method": "r²SCAN", "program": "dft", "energy_above_hull_meV_per_atom": 38, "magnetic_order": "antiferromagnetic"}, "notes_on_the_results": {"notes": ["The plasma frequency is 6.18 eV in the ab plane and 5.02 along c, with a root mean square of 5.82. On their own k-mesh, these sums have 0.31 states per eV and atom at the Fermi level.", "The resistivity times λ is 12.1 × 10⁻¹⁶ Ω m² in the ab plane and 17.5 along c, with a harmonic mean of 13.5."]}, "run_times": {"this_property": ["r²SCAN single point with band energies, 5 runs (16 atoms, 432 k-points, spin-polarised): from 25 s (bands at 42 k-points) to 80 s (bands at 320 k-points) on 16 vCPUs (AMD EPYC), summing to 4.5 min.", "BoltzTraP2, band interpolation and Boltzmann transport, 3 runs (16 atoms, 20 bands): from 15 s (42 irreducible k-points) to 25 s (198 irreducible k-points) on 4 vCPUs (Intel Xeon), summing to 61 s.", "Together these used 76 vCPU-minutes."]}}